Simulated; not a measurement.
{"formula": "Na8GeP4", "space_group": "Fd-3m", "property": "spin–orbit splittings at the band edges", "method": {"name": "r²SCAN with spin–orbit coupling", "program": "dft", "known_error": "In our tests on 11 semiconductors with no atom heavier than tellurium, r²SCAN's split-off energies were typically 5% under the measured ones (in Carrier and Wei, arXiv:cond-mat/0403409), while its gaps are usually too narrow, and its spin splittings have had only one test against measurement (Sakano et al., arXiv:1205.3005)."}, "notes": ["The bands, and so the gap, were made self-consistent with spin–orbit coupling, with no atom moved.", "The crystal has an inversion, which with time reversal keeps every level twofold, so no band's spins are split.", "Coordinates of k are in the reciprocal axes of the conventional cell."], "structure": {"origin_choice": 2, "cell": {"a": 13.375}, "sites": [["Na", "16c", 0, 0, 0], ["Na", "48f", 0.4, 0.125, 0.125], ["Ge", "8a", 0.125, 0.125, 0.125], ["P", "32e", 0.2288, 0.2288, 0.2288]], "relaxed_in": "r²SCAN", "starting_structure": "a guess, made by putting other elements into another crystal's structure, and relaxing or resizing it with learned potentials"}, "values": {"r²SCAN_gap_without_the_coupling_eV": 0.66, "r²SCAN_gap_with_the_coupling_eV": 0.65, "valence_top_at": "near k = (0.17, 0.17, 0.17)", "conduction_bottom_at": "Γ", "valence_spin_splitting_meV": 0, "valence_spin_splitting_coefficient_α_eV_Å": 0, "conduction_spin_splitting_meV": 0, "conduction_spin_splitting_coefficient_α_eV_Å": 0}, "ground_state": {"method": "r²SCAN", "program": "dft", "energy_above_hull_meV_per_atom": 0, "magnetic_order": "none"}, "notes_on_the_results": {"notes": ["Without the coupling, neither edge is a threefold level that lies clear of the other bands, so no split-off energy is given.", "The remaining notes are on the crystal's structure and ground state.", "At its size, the gap in r²SCAN is typically 20 to 40% too narrow, by our tests, and can be under half the real one."]}, "run_times": {"this_property": ["r²SCAN+SOC single point with band energies (26 atoms, 3×3×3 k-mesh, with a search for the band edges over many further k-points): 20 s on 16 vCPUs (Intel Xeon)."]}}